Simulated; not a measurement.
{"formula": "Ba4B11O20F", "space_group": "Cmc2_1", "property": "electric field gradients and quadrupole couplings", "method": {"name": "r²SCAN", "program": "dft", "known_error": "In our tests on 74 crystals, 83 quadrupole couplings of various elements lay typically 10% from the measured ones, and within 25% four times in five, though small ones can be far off."}, "notes": ["The gradients are for atoms at rest. Vzz is the tensor's principal value of largest size. A coupling is the size of eQVzz/h, for the isotope's tabulated quadrupole moment Q (Stone, IAEA, INDC(NDS)-0833, 2021). A site's number counts its element's sites in the structure's order.", "The remaining notes are on the crystal's structure and ground state.", "The gap in r²SCAN is typically 20 to 30% too narrow, by our tests."], "caution": "Some of these results are doubtful; see the notes after them.", "values": {"sites": {"Ba1": {"Vzz_1e21_V_per_m2": 16.0, "asymmetry": 0.5, "isotope": "137Ba", "quadrupole_coupling_size_MHz": 91.5, "highest_NQR_line_MHz": 47.6}, "Ba2": {"Vzz_1e21_V_per_m2": -22.5, "asymmetry": 0.55, "isotope": "137Ba", "quadrupole_coupling_size_MHz": 128, "highest_NQR_line_MHz": 67.2}, "Ba3": {"Vzz_1e21_V_per_m2": 10.3, "asymmetry": 0.9, "isotope": "137Ba", "quadrupole_coupling_size_MHz": 58.8, "highest_NQR_line_MHz": 33.1}, "B1": {"Vzz_1e21_V_per_m2": 2.51, "asymmetry": 0.52, "Vzz_axis": "at 87° to its shortest bond (to O)", "isotope": "11B", "quadrupole_coupling_size_MHz": 2.46, "highest_NQR_line_MHz": 1.28}, "B2": {"Vzz_1e21_V_per_m2": -0.44, "asymmetry": 0.55, "Vzz_axis": "at 26° to its shortest bond (to O)", "isotope": "11B", "quadrupole_coupling_size_MHz": 0.436, "highest_NQR_line_MHz": 0.229}, "B3": {"Vzz_1e21_V_per_m2": -0.55, "asymmetry": 0.42, "Vzz_axis": "at 23° to its shortest bond (to O)", "isotope": "11B", "quadrupole_coupling_size_MHz": 0.54, "highest_NQR_line_MHz": 0.278}, "B4": {"Vzz_1e21_V_per_m2": 2.64, "asymmetry": 0.08, "Vzz_axis": "at 88° to its shortest bond (to O)", "isotope": "11B", "quadrupole_coupling_size_MHz": 2.6, "highest_NQR_line_MHz": 1.3}, "B5": {"Vzz_1e21_V_per_m2": -0.39, "asymmetry": 0.06, "Vzz_axis": "towards a neighbouring O", "isotope": "11B", "quadrupole_coupling_size_MHz": 0.381, "highest_NQR_line_MHz": 0.191}, "B6": {"Vzz_1e21_V_per_m2": 2.52, "asymmetry": 0.15, "Vzz_axis": "at 88° to its shortest bond (to O)", "isotope": "11B", "quadrupole_coupling_size_MHz": 2.47, "highest_NQR_line_MHz": 1.24}, "O1": {"Vzz_1e21_V_per_m2": -5.04, "asymmetry": 0.51, "isotope": "17O", "quadrupole_coupling_size_MHz": 3.12, "highest_NQR_line_MHz": 0.894}, "O2": {"Vzz_1e21_V_per_m2": 8.27, "asymmetry": 0.69, "isotope": "17O", "quadrupole_coupling_size_MHz": 5.12, "highest_NQR_line_MHz": 1.43}, "O3": {"Vzz_1e21_V_per_m2": 7.97, "asymmetry": 0.38, "isotope": "17O", "quadrupole_coupling_size_MHz": 4.94, "highest_NQR_line_MHz": 1.44}, "O4": {"Vzz_1e21_V_per_m2": 8.03, "asymmetry": 0.88, "isotope": "17O", "quadrupole_coupling_size_MHz": 4.97, "highest_NQR_line_MHz": 1.34}, "O5": {"Vzz_1e21_V_per_m2": 7.03, "asymmetry": 0.3, "isotope": "17O", "quadrupole_coupling_size_MHz": 4.35, "highest_NQR_line_MHz": 1.28}, "O6": {"Vzz_1e21_V_per_m2": 8.29, "asymmetry": 0.83, "isotope": "17O", "quadrupole_coupling_size_MHz": 5.13, "highest_NQR_line_MHz": 1.39}, "O7": {"Vzz_1e21_V_per_m2": 8.23, "asymmetry": 0.6, "isotope": "17O", "quadrupole_coupling_size_MHz": 5.1, "highest_NQR_line_MHz": 1.44}, "O8": {"Vzz_1e21_V_per_m2": 7.08, "asymmetry": 0.13, "isotope": "17O", "quadrupole_coupling_size_MHz": 4.38, "highest_NQR_line_MHz": 1.31}, "O9": {"Vzz_1e21_V_per_m2": 7.67, "asymmetry": 0.66, "isotope": "17O", "quadrupole_coupling_size_MHz": 4.75, "highest_NQR_line_MHz": 1.33}, "O10": {"Vzz_1e21_V_per_m2": 8.15, "asymmetry": 0.41, "isotope": "17O", "quadrupole_coupling_size_MHz": 5.04, "highest_NQR_line_MHz": 1.47}, "O11": {"Vzz_1e21_V_per_m2": 8.47, "asymmetry": 0.25, "isotope": "17O", "quadrupole_coupling_size_MHz": 5.24, "highest_NQR_line_MHz": 1.55}, "F": {"Vzz_1e21_V_per_m2": -0.5, "asymmetry": 0.94}}}, "structure": {"cell": {"a": 18.841, "b": 10.727, "c": 8.648}, "sites": [["Ba", "4a", 0, 0.0845, 0], ["Ba", "4a", 0, 0.3283, 0.3689], ["Ba", "8b", 0.1728, 0.2519, 0.7037], ["B", "4a", 0, 0.3279, 0.7795], ["B", "8b", 0.0652, 0.4167, 0.0112], ["B", "8b", 0.148, 0.2536, 0.1033], ["B", "8b", 0.1627, 0.0993, 0.3143], ["B", "8b", 0.1798, 0.032, 0.0493], ["B", "8b", 0.19, 0.4671, 0.0295], ["O", "4a", 0, 0.2421, 0.6663], ["O", "4a", 0, 0.4761, 0.0544], ["O", "8b", 0.063, 0.369, 0.8481], ["O", "8b", 0.08, 0.3129, 0.1144], ["O", "8b", 0.1224, 0.4878, 0.5188], ["O", "8b", 0.1425, 0.1435, 0.0029], ["O", "8b", 0.1535, 0.0794, 0.4688], ["O", "8b", 0.1652, 0.0014, 0.214], ["O", "8b", 0.1713, 0.2185, 0.262], ["O", "8b", 0.203, 0.3409, 0.0395], ["O", "8b", 0.2434, 0.4471, 0.5291], ["F", "4a", 0, 0.0888, 0.2957]], "relaxed_in": "r²SCAN", "starting_structure": "a measured one from the Crystallography Open Database"}, "ground_state": {"method": "r²SCAN", "program": "dft", "energy_above_hull_meV_per_atom": 0, "magnetic_order": "none"}, "notes_on_the_results": {"notes": ["By Löwdin's projections, B1's p orbital along the axis of Vzz holds 0.56 electrons, and the two across it 0.63 each on average; B4's p orbital along the axis of Vzz holds 0.52 electrons, and the two across it 0.62 each on average; B6's p orbital along the axis of Vzz holds 0.54 electrons, and the two across it 0.62 each on average. These counts move charge from anions to cations, so they compare only between sites with like neighbours, and to about 0.03 electron. In our tests an imbalance of under 0.2 electron followed the gradient poorly.", "Where the asymmetry is near 1, Vzz's sign and axis say little."]}, "run_times": {"this_property": ["r²SCAN single point with electric field gradients (72 atoms, 48 k-points): 47 s on 16 vCPUs (AMD EPYC).", "r²SCAN single point (72 atoms, 48 k-points): 71 s on 16 vCPUs (AMD EPYC).", "Together these used 31 vCPU-minutes."]}}